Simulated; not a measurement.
{"formula": "CaCu6Ga4", "space_group": "P-6m2", "property": "optical response and colour of a metal", "method": {"name": "r²SCAN", "program": "dft", "known_error": "In our tests on 21 metals, its reflectance near 633 nm missed the measured one by 4 percentage points in the median, but by 19 to 28 in copper, TiN and AuAl₂, and in an earlier test by 38 in VN."}, "notes": ["The spectrum is that of independent particles, without local fields or spin–orbit coupling. The free electrons' damping isn't calculated, but taken as 0.1 eV. The transitions between bands are smeared by 0.1 eV, and their lifetimes, which would smooth peaks and dips, are left out.", "A reflectance is a flat surface's at normal incidence, and the colour is that of its mirror reflection in daylight. They and ε are means over polarisations. The film is free-standing and has that mean ε, and the sunlight is AM1.5G. The sphere is far smaller than the wavelength, and a value for a range is a mean over photon energy.", "r²SCAN puts the filled d bands of Cu too high, so any transitions from them begin too low, in a true metal by some tenths of an eV.", "The lowest plasmon is taken as the first energy at which ε₁ rises through zero with an ε₂ under 2, or under 5 if that zero is sharp. The strongest peak of energy loss can lie far higher. Over 8 eV ε₁ often grazes zero, so the plasmon can be many eV wide, and another zero could have counted. Its energy hasn't been tested against measurement."], "structure": {"cell": {"a": 6.862, "c": 4.018}, "sites": [["Ca", "1a", 0, 0, 0], ["Cu", "3j", 0.5403, 0.4597, 0], ["Cu", "3k", 0.2104, 0.7896, 0.5], ["Ga", "1c", "1/3", "2/3", 0], ["Ga", "3k", 0.8033, 0.1967, 0.5]], "relaxed_in": "r²SCAN", "starting_structure": "a calculated one from the Alexandria database"}, "values": {"unscreened_plasma_energy_of_free_electrons_eV": 5.88, "least_unscreened_plasma_energy_over_polarisations_eV": 5.3, "polarisation_of_plasmon_and_onset": "along c", "lowest_plasmon_eV": 13.99, "interband_onset_eV": null, "reflectance_percent": {"450 nm": 55, "550 nm": 69, "633 nm": 73, "650 nm": 73}, "permittivity_at_633_nm": {"ε1": -14, "ε2": 14}, "interband_ε2": {"0.5 eV": 105, "0.75 eV": 67, "1 eV": 43, "1.25 eV": 27, "1.5 eV": 18, "2 eV": 13, "3 eV": 7.8, "5 eV": 6.7}, "plasmonic_quality_−ε1/ε2_at_633_nm": 0.99, "colour_CIELAB": {"L*": 86, "a*": -1, "b*": 11, "C*": 11}, "sunlight_absorbed_by_an_opaque_piece_percent": 26, "daylight_through_a_10_nm_film_percent": 31, "width_of_hyperbolic_range_eV": 0.0, "absorption_of_a_small_sphere_in_water_um2_per_um3": {"400 to 700 nm": 22, "700 to 1350 nm": 2.7}, "mean_interband_ε2_from_800_to_2500_nm": 48}, "ground_state": {"method": "r²SCAN", "program": "dft", "energy_above_hull_meV_per_atom": 61, "magnetic_order": "none"}, "notes_on_the_results": {"notes": ["The free electrons' plasma energy is 5.88 eV (5.3 across c and 6.9 along c). The plasmon is given for light polarised along c, where the crystal conducts best. That polarisation's ε₁ first rises through zero at 2.77 eV, but with an ε₂ of 5.2 that is too damped to count as a plasmon. The lowest zero that is sharp, or has little loss, is the plasmon at 13.99 eV.", "Up to 8 eV, the mean ε₂ of the transitions between bands has a local peak of 9.9 at 3.5 eV. For light polarised along c, the ε₂ of the transitions between bands is already over 1 at 0.3 eV, the lowest energy that is looked at, so no onset is given. A clear window, in which it stays under 1 just above the plasmon, is looked for only where the plasmon lies under 5 eV.", "At 633 nm, depending on the polarisation, it reflects 70% across c and 77% along c, a contrast of 7 points.", "The absorption of a small sphere of it in water has no strong, clear peak between 0.5 and 5 eV, but rises to 80 μm² per μm³ by 5 eV. The sphere's plasmon needs ε₁ near −3.5 and a small ε₂.", "From 2.78 eV to 3.50 eV, ε₁ is negative for one polarisation and positive for another. But to count as hyperbolic it has to be larger in size than ε₂ in both, and no such range is 0.05 eV wide. Within that stretch it comes nearest at 3.00 eV, where ε is −6.5 + 7.8i across c and 3.4 + 8.0i along c."]}, "run_times": {"this_property": ["r²SCAN single point with independent-particle optics (11 atoms, 539 k-points, 147 bands, k·p interpolation between the k-points): 2.6 min on 4 vCPUs (Intel Xeon)."]}}